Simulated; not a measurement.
{"material": "amorphous Hf₅₅Sr₂₉Al₁₆ oxide", "family": "amorphous high-κ oxides", "design": {"base": "Hf", "second": "Sr", "second_percent": 29, "third": "Al", "third_percent": 16, "fourth": null, "fourth_percent": 0, "nitrogen": 0}, "nominal_atomic_percent": {"Al": 6.08, "Hf": 20.91, "O": 61.98, "Sr": 11.03}, "method": "One cell of this glass, which learned potentials quenched from the melt and DFT then relaxed. One cell's values scatter about the glass's. Springs kept the hot anions from pairing. So fast a quench leaves more disorder than a real glass has, and the composition may really crystallise or unmix. VASP then calculated the cells in r²SCAN+rVV10 at one k-point, without spin. A cell counts as relaxed if no force is over 0.15 eV/Å. A learned potential proposes how the ions follow a strain or a field, and directions in which it slides are pinned. That can leave one cell's modulus a fifth too high. The moduli are Voigt's averages, an upper bound. Neighbours are counted within 1.32 times the cation's usual distance to its three nearest anions, and their means are over the cations. The mean bond length averages each kind of bond's median. The formation energy is from the elements' crystals and molecules, whose runs had their own cutoff and k-meshes, with no correction. The electrons' responses are plain r²SCAN's. The spectrum is of independent electrons on a finer mesh, with the empty bands raised by HSE06's shift. Tauc's line is fitted where α is 30,000 to 200,000 per cm, and no gap is given where it ends well below the cells' lowest transitions. The index is at 633 nm, from ε∞ in a finite field, with that spectrum's dispersion.", "check_against_measurements": {"summary": "Against measurements on dense films and bulk glasses of oxides and oxynitrides, this method's mean error, and its root-mean-square error in a change, were: density 1% low and 5% (45 cases); Young's modulus 18% low and 21% (29 cases); index 1% high and 3% (34 cases); dielectric constant κ 3% low and 37% (76 cases); Tauc gap 13% low and 23% (31 cases, and 1 with no value). Over amorphous materials of all sorts, they were 1% high and 2% for 50 bond lengths, and 1% high and 13% for 53 coordination numbers. No formation energy or thermal conductivity was compared.", "properties": {"density": {"bar": "met", "least_change_taken_as_resolved": "12%"}, "Young's modulus": {"bar": "missed, with an error in a change of 21% (23% among films), against a bar of 11% and 64% for predicting no change", "least_change_taken_as_resolved": "26%"}, "refractive index": {"bar": "missed, with an error in a change of 4.1% among films, against a bar of 3.5% and 19% for predicting no change", "least_change_taken_as_resolved": "7%"}, "dielectric constant κ": {"bar": "missed, with an error in a change of 37% (45% among films), against a bar of 15% and 90% for predicting no change", "least_change_taken_as_resolved": "57%"}, "Tauc gap": {"bar": "missed, with an error in a change of 23%, against a bar of 9% and 39% for predicting no change", "least_change_taken_as_resolved": "26%"}, "mean bond length": {"bar": "missed, with an error in a change of 2.7% among films, against a bar of 2% and 22% for predicting no change", "least_change_taken_as_resolved": "4%"}, "mean coordination number": {"bar": "missed, with an error in a change of 13% (15% among films), against a bar of 10% and 69% for predicting no change", "least_change_taken_as_resolved": "17%"}}}, "atoms_in_the_cell": {"Al": 6, "Hf": 21, "O": 62, "Sr": 11}, "density_g_per_cm3": 7.087, "youngs_modulus_gpa": 98.531, "mean_coordination": 5.974, "mean_bond_length_angstrom": 2.23, "formation_energy_ev_per_atom": -3.55, "bulk_modulus_gpa": 95.345, "shear_modulus_gpa": 37.104, "failures": [], "structure_from_the_learned_potential": {"cubic_cell_side_angstrom": 11.115, "positions_angstrom": {"Al": [[0.689, 0.166, 7.44], [8.51, 6.437, 7.705], [6.973, 4.954, 5.657], [3.87, 6.195, 4.618], [2.031, 10.053, 1.891], [10.257, 3.969, 8.62]], "Hf": [[1.777, 8.881, 5.085], [0.966, 9.081, 9.955], [3.827, 0.076, 5.837], [6.39, 10.405, 0.557], [5.072, 8.927, 3.202], [4.367, 0.17, 9.108], [6.782, 7.739, 10.447], [9.645, 9.415, 6.629], [4.511, 1.036, 2.8], [9.814, 4.364, 3.635], [9.409, 6.724, 0.302], [2.515, 4.089, 1.981], [4.058, 5.903, 8.094], [8.893, 2.123, 6.352], [7.362, 2.037, 1.748], [10.539, 3.46, 0.822], [2.649, 2.966, 8.339], [7.441, 10.886, 4.41], [1.125, 5.46, 10.21], [4.69, 2.859, 11.07], [1.233, 1.074, 10.675]], "O": [[3.785, 9.389, 4.833], [5.671, 1.629, 9.378], [2.468, 6.548, 9.167], [10.451, 1.792, 10.927], [0.912, 4.202, 8.5], [11.005, 10.449, 10.715], [0.246, 8.262, 6.119], [10.155, 5.432, 1.618], [3.722, 10.265, 2.266], [5.372, 9.828, 10.046], [4.202, 4.644, 0.901], [6.902, 5.787, 7.242], [8.336, 6.906, 9.412], [5.351, 1.068, 0.829], [9.19, 2.599, 8.308], [6.6, 8.882, 4.48], [1.06, 1.495, 8.525], [0.048, 9.81, 8.211], [6.274, 10.688, 2.603], [10.168, 3.015, 5.061], [5.45, 5.259, 4.867], [3.135, 4.685, 3.747], [7.701, 0.625, 6.147], [1.808, 10.737, 6.166], [3.614, 1.623, 7.234], [9.716, 5.198, 7.53], [3.051, 1.345, 4.253], [5.417, 0.553, 4.732], [10.165, 4.686, 10.275], [4.12, 6.9, 6.42], [2.23, 7.029, 4.617], [4.252, 4.054, 9.244], [6.632, 3.372, 0.302], [7.441, 6.445, 0.695], [0.033, 7.193, 10.261], [5.865, 2.589, 3.012], [9.159, 9.793, 4.67], [2.412, 10.479, 9.719], [8.876, 3.305, 2.01], [10.362, 0.546, 6.507], [7.955, 9.278, 10.918], [7.206, 3.312, 6.254], [1.856, 8.738, 0.737], [3.15, 1.773, 10.046], [1.094, 9.581, 3.353], [3.386, 2.336, 1.642], [5.746, 8.488, 1.189], [4.674, 10.31, 7.412], [5.267, 6.967, 9.364], [1.851, 5.789, 0.932], [1.272, 0.469, 1.514], [8.031, 5.143, 4.228], [0.502, 3.409, 2.596], [8.201, 9.662, 7.884], [8.49, 0.971, 3.223], [7.962, 0.598, 0.509], [3.079, 4.415, 6.963], [4.484, 7.054, 3.109], [1.376, 3.461, 11.113], [8.727, 7.582, 6.415], [10.678, 5.945, 4.266], [9.758, 8.061, 1.686]], "Sr": [[0.76, 5.825, 6.305], [3.784, 7.162, 0.41], [0.638, 1.255, 4.075], [6.175, 8.464, 6.917], [6.12, 5.103, 2.378], [8.985, 0.15, 9.437], [0.746, 7.119, 2.537], [6.894, 3.625, 8.826], [4.525, 3.131, 5.296], [9.788, 10.459, 1.69], [8.696, 7.535, 3.977]]}}, "structure_relaxed_by_dft": {"cubic_cell_side_angstrom": 11.118, "positions_angstrom": {"Al": [[0.687, 0.167, 7.441], [8.512, 6.436, 7.712], [6.982, 4.962, 5.647], [3.869, 6.193, 4.617], [2.029, 10.061, 1.893], [10.264, 3.964, 8.629]], "Hf": [[1.782, 8.881, 5.089], [0.969, 9.098, 9.965], [3.826, 0.07, 5.836], [6.387, 10.418, 0.56], [5.072, 8.932, 3.202], [4.363, 0.16, 9.101], [6.78, 7.767, 10.447], [9.656, 9.413, 6.639], [4.504, 1.043, 2.801], [9.819, 4.371, 3.626], [9.402, 6.727, 0.299], [2.506, 4.075, 1.985], [4.071, 5.901, 8.095], [8.896, 2.121, 6.345], [7.363, 2.043, 1.756], [10.54, 3.472, 0.817], [2.661, 2.963, 8.341], [7.438, 10.885, 4.423], [1.12, 5.477, 10.209], [4.69, 2.858, 11.071], [1.228, 1.102, 10.684]], "O": [[3.783, 9.383, 4.83], [5.673, 1.623, 9.39], [2.487, 6.533, 9.184], [10.434, 1.804, 10.924], [0.916, 4.193, 8.518], [11.007, 10.469, 10.717], [0.255, 8.261, 6.14], [10.144, 5.433, 1.621], [3.722, 10.271, 2.271], [5.397, 9.824, 10.031], [4.192, 4.645, 0.894], [6.903, 5.786, 7.239], [8.333, 6.918, 9.416], [5.356, 1.068, 0.836], [9.195, 2.598, 8.299], [6.604, 8.886, 4.482], [1.065, 1.489, 8.531], [0.043, 9.822, 8.218], [6.28, 10.685, 2.606], [10.173, 3.029, 5.064], [5.454, 5.268, 4.862], [3.135, 4.679, 3.749], [7.696, 0.619, 6.164], [1.809, 10.737, 6.171], [3.61, 1.606, 7.238], [9.724, 5.201, 7.546], [3.052, 1.353, 4.258], [5.417, 0.549, 4.728], [10.162, 4.696, 10.277], [4.112, 6.897, 6.416], [2.229, 7.027, 4.615], [4.272, 4.055, 9.232], [6.634, 3.377, 0.308], [7.438, 6.464, 0.7], [0.034, 7.211, 10.264], [5.86, 2.596, 3.016], [9.166, 9.8, 4.677], [2.429, 10.486, 9.728], [8.884, 3.302, 2.013], [10.37, 0.546, 6.493], [7.968, 9.293, 10.941], [7.217, 3.318, 6.238], [1.858, 8.747, 0.733], [3.157, 1.781, 10.044], [1.099, 9.576, 3.352], [3.386, 2.327, 1.631], [5.736, 8.498, 1.182], [4.674, 10.301, 7.406], [5.273, 6.978, 9.354], [1.837, 5.772, 0.933], [1.269, 0.472, 1.516], [8.036, 5.152, 4.219], [0.505, 3.421, 2.599], [8.202, 9.647, 7.899], [8.486, 0.981, 3.243], [7.963, 0.606, 0.523], [3.086, 4.405, 6.962], [4.474, 7.06, 3.101], [1.376, 3.44, 0.003], [8.736, 7.579, 6.419], [10.681, 5.959, 4.259], [9.767, 8.062, 1.691]], "Sr": [[0.762, 5.82, 6.294], [3.784, 7.146, 0.417], [0.63, 1.251, 4.079], [6.175, 8.463, 6.917], [6.117, 5.109, 2.373], [8.967, 0.159, 9.453], [0.754, 7.12, 2.532], [6.907, 3.621, 8.838], [4.554, 3.127, 5.304], [9.784, 10.451, 1.688], [8.715, 7.537, 3.976]]}}, "run_times": ["melt and quench on the learned potential PET-MAD-S 1.6 (with VASP's single points, to correct its pressure), 6 runs (100 atoms): 5,682 to 8,890 s each on 4 vCPUs (AMD EPYC).", "r²SCAN+rVV10 relaxation in VASP, 6 runs (100 atoms): 364 to 1,591 s each on 16 vCPUs (AMD EPYC, Intel Xeon).", "r²SCAN response to a field in VASP, 4 runs (100 atoms): 1,403 to 2,092 s each on 16 vCPUs (AMD EPYC, Intel Xeon).", "r²SCAN+rVV10 force constants in VASP, 4 runs (100 atoms): 575 to 1,259 s each on 16 vCPUs (AMD EPYC, Intel Xeon).", "r²SCAN+rVV10 elastic constants in VASP, 6 runs (100 atoms): 722 to 2,232 s each on 16 vCPUs (AMD EPYC, Intel Xeon).", "HSE06 levels in VASP, 4 runs (100 atoms): 196 to 372 s each on 16 vCPUs (AMD EPYC, Intel Xeon).", "r²SCAN optical spectrum in VASP, 4 runs (100 atoms): 417 to 722 s each on 16 vCPUs (AMD EPYC, Intel Xeon)."]}